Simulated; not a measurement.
{"formula": "V2AlC", "space_group": "P6_3/mmc", "property": "a first look at the phonon spectrum and its stability", "method": {"name": "harmonic phonons in a learned potential, starting from the crystal as relaxed in r²SCAN", "program": "the learned potential PET-OMAD", "settings": {"potential": "PET-OMAD"}, "run_in": "PET-OMAD", "by_quantity": ["standard entropy: PET-OMAD, harmonic, on a structure that the potential relaxed and DFT didn't, at 298 K", "heat capacity: PET-OMAD, harmonic, at constant volume, on a structure that the potential relaxed and DFT didn't, at 298 K", "highest phonon at Γ without LO–TO splitting: PET-OMAD, harmonic, on a structure that the potential relaxed and DFT didn't"], "in_general": "The potential, and not DFT, relaxes the crystal. Force constants come from moving each atom in a supercell. A potential has no electric fields or spins, so the LO–TO splitting is missing. In PET-MAD, 14 of 217 non-magnetic crystals known at room temperature have imaginary modes, and nine in ten of the stable ones' entropies lie within 8% of measured ones (CRC Handbook; Robie and Hemingway, 1995). The potential gives the forces, and no DFT is run. Our own scripts relax the crystal, and find the force constants and frequencies at the calculated wavevectors. phonopy interpolates, and the scripts sum over its modes."}, "notes": ["Dispersion: every mode's frequency in cm⁻¹ along three lines from Γ, in the reciprocal axes of the conventional cell, up to the wave that doubles the primitive cell. A point with * is interpolated."], "values": {"has_no_imaginary_phonon_by_a_learned_potential": true, "lowest_optical_phonon_at_Γ_(negative_if_imaginary)_by_a_learned_potential_in_cm⁻¹": 104, "highest_phonon_at_Γ_without_the_LO_shift_by_a_learned_potential_in_cm⁻¹": 714, "lowest_phonon_among_the_waves_that_double_the_cell_(negative_if_imaginary)_by_a_learned_potential_in_cm⁻¹": 65, "most_imaginary_phonon_(negative_or_0_if_there_is_none)_by_a_learned_potential_in_cm⁻¹": 0, "top_of_the_phonon_spectrum_by_a_learned_potential_in_cm⁻¹": 718, "mean_phonon_frequency_by_a_learned_potential_in_cm⁻¹": 373, "ratio_of_the_lowest_phonon_gap's_upper_edge_to_its_lower_(1_if_there_is_no_gap)_by_a_learned_potential": 1.71, "zero-point_energy_by_a_learned_potential_in_meV_per_atom": 69.4, "vibrational_entropy_at_298_K_by_a_learned_potential_in_J/(K·mol_of_atoms)": 17.1, "harmonic_heat_capacity_at_298_K_by_a_learned_potential_in_J/(K·mol_of_atoms)": 18.9}, "structure": {"cell": {"a": 2.885, "c": 13.116}, "sites": [["V", "4f", "1/3", "2/3", 0.5856], ["Al", "2c", "1/3", "2/3", 0.25], ["C", "2a", 0, 0, 0]], "relaxed_in": "r²SCAN", "starting_structure": "a calculated one from the Materials Project"}, "notes_on_the_results": {"notes": ["Harmonic phonons in the learned potential PET-OMAD, which learned PBEsol, from moving each atom in a supercell at least 11 Å across. The potential itself relaxed the crystal, to 11.67 Å³ per atom, and every value here is for that structure, which DFT didn't relax.", "Stability: no mode is imaginary at the wavevectors that were calculated, and the interpolation finds none between them, though it can miss a weak instability to a uniform strain.", "At Γ the optical modes are at 104 (×2), 160 (×2), 162, 196 (×2), 256, 262 (×2), 265 (×2), 344, 359, 386, 677, 680, 712 (×2) and 714 (×2) cm⁻¹. The whole spectrum's top is 718 cm⁻¹.", "On the zone's boundary, where a wave doubles the cell, the lowest mode at each point is 65 cm⁻¹ at A, 191 cm⁻¹ at M and 196 cm⁻¹ at L. The softest has 75% of its kinetic energy on V and 16% on Al, and moves the atoms mostly perpendicular to c.", "Branches, with each element's share of their kinetic energy: 18 from 0 to 386 cm⁻¹ (64% V, 33% Al); 2 from 662 to 682 cm⁻¹ (90% C, 10% V); 4 from 707 to 718 cm⁻¹ (92% C). The widest gap between them spans 276 cm⁻¹. The lowest gap runs from 386 to 662 cm⁻¹, and the frequency of its upper edge is 1.71 times that of its lower edge.", "The mean frequency is 373 cm⁻¹. By element it is 285 for V, 265 for Al and 658 for C. At 298 K the root-mean-square displacement along one axis, averaged over all directions, is 0.055 Å for V, 0.073 Å for Al and 0.061 Å for C.", "The zero-point energy is 69.4 meV per atom, and the vibrational free energy, with it, is 48 meV per atom at 298 K, −31 at 600 K and −190 at 1000 K. At 298 K the entropy is 17.1 and the heat capacity at constant volume 18.9 J/(K·mol of atoms), which is 76% of 3R. These leave out anharmonicity, thermal expansion and any part of the electrons or spins.", "Along (ζ, 0, 0), ζ = 0: 0 (×3), 104 (×2), 160 (×2), 162, 196 (×2), 256, 262 (×2), 265 (×2), 344, 359, 386, 677, 680, 712 (×2), 714 (×2); ζ = 1/8*: 76, 86, 128, 129, 135, 140, 167, 202, 214, 218, 259, 264, 268, 274, 278, 345, 356, 380, 679, 682, 710, 711, 712, 712; ζ = 1/4: 139, 155, 161, 177, 183, 206, 218, 231, 249, 260, 269, 272, 276, 291, 315, 347, 356, 364, 678, 679, 709, 710, 710, 711; ζ = 3/8*: 178, 197, 202, 210, 219, 239, 261, 265, 270, 274, 275, 293, 309, 324, 333, 337, 361, 362, 669, 670, 708, 709, 714, 714; ζ = 1/2: 191, 202, 224, 227, 238, 253, 265, 267, 272, 292, 296, 298, 315, 331, 332, 346, 358, 369, 662, 664, 707, 708, 717, 717.", "Along (ζ, ζ, 0), ζ = 0: as above; ζ = 1/6*: 150, 175, 184, 196, 207, 214, 230, 245, 254, 263, 276, 282, 286, 293, 324, 347, 356, 357, 677, 679, 710, 710, 711, 711; ζ = 1/4: 193, 221, 230, 246, 252, 255, 263, 270, 283, 286, 288, 298, 317, 323, 331, 345, 345, 353, 667, 670, 713, 714, 715, 716; ζ = 1/3*: 226 (×2), 246, 251, 263 (×2), 287 (×2), 289, 295, 295 (×2), 327 (×2), 341 (×2), 342, 344, 664, 668, 716 (×2), 717 (×2); ζ = 1/2: 191, 202, 224, 227, 238, 253, 265, 267, 272, 292, 296, 298, 315, 331, 332, 346, 358, 369, 662, 664, 707, 708, 717, 717.", "Along (0, 0, ζ), ζ = 0: as above; ζ = 1/8*: 17 (×2), 26, 101 (×2), 156, 163 (×2), 195 (×2), 261, 262 (×2), 265 (×2), 339, 363, 386, 677, 680, 712 (×2), 714 (×2); ζ = 1/4*: 33 (×2), 51, 92 (×2), 142, 168 (×2), 192 (×2), 262 (×2), 265 (×2), 272, 328, 369, 384, 677, 680, 712 (×2), 713 (×2); ζ = 3/8*: 50 (×2), 76, 79 (×2), 122, 175 (×2), 188 (×2), 263 (×2), 264 (×2), 286, 315, 374, 382, 678, 679, 713 (×2), 713 (×2); ζ = 1/2: 65 (×4), 100 (×2), 182 (×4), 264 (×4), 301 (×2), 379 (×2), 678 (×2), 713 (×4)."]}, "run_times": {"this_calculation": ["The learned potential PET-OMAD, relaxation, and finite-displacement phonons in a supercell (256 atoms, 48 displacements): 57 s on 4 vCPUs (AMD EPYC).", "phonopy, phonon spectrum and thermal properties from given force constants (8 atoms): 2 s on 4 vCPUs (AMD EPYC).", "phonopy, phonon dispersion from given force constants (8 atoms): 2 s on 4 vCPUs (AMD EPYC).", "Together these used 4.1 vCPU-minutes."]}}